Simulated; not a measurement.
{"formula": "Zr2IrP", "space_group": "P2_1/m", "property": "electric field gradients and quadrupole couplings", "method": {"name": "r²SCAN", "program": "dft", "known_error": "These runs use's own PAW data, which differ from the ground state's."}, "notes": ["The gradients are for atoms at rest. Vzz is the tensor's principal value of largest size. A coupling is the size of eQVzz/h, for the isotope's tabulated quadrupole moment Q (Stone, IAEA, INDC(NDS)-0833, 2021). A site's number counts its element's sites in the structure's order.", "Spin–orbit coupling is left out, which can move the gradients at and beside Ir. In our tests it moved some heavy elements' by next to nothing, and Bi's in Bi₂Se₃ by over half."], "caution": "Some of these results are doubtful; see the notes after them.", "structure": {"cell": {"a": 5.322, "b": 3.815, "c": 7.6, "beta": 109.48}, "sites": [["Zr", "2e", 0.2076, 0.25, 0.4222], ["Zr", "2e", 0.7265, 0.25, 0.9336], ["Ir", "2e", 0.1334, 0.25, 0.7911], ["P", "2e", 0.6242, 0.25, 0.2954]], "relaxed_in": "r²SCAN", "starting_structure": "a guess, made by putting other elements into another crystal's structure, and relaxing or resizing it with learned potentials"}, "values": {"sites": {"Zr1": {"Vzz_1e21_V_per_m2": 2.54, "asymmetry": 0.16, "isotope": "91Zr", "quadrupole_coupling_size_MHz": 10.8, "highest_NQR_line_MHz": 3.23}, "Zr2": {"Vzz_1e21_V_per_m2": -4.54, "asymmetry": 0.06, "isotope": "91Zr", "quadrupole_coupling_size_MHz": 19.3, "highest_NQR_line_MHz": 5.79}, "Ir": {"Vzz_1e21_V_per_m2": 10.6, "asymmetry": 0.44, "Vzz_axis": "along b", "isotope": "191Ir", "quadrupole_coupling_size_MHz": 208, "highest_NQR_line_MHz": 107}, "P": {"Vzz_1e21_V_per_m2": -1.3, "asymmetry": 0.16}}}, "ground_state": {"method": "r²SCAN", "program": "dft", "energy_above_hull_meV_per_atom": 67, "magnetic_order": "none"}, "notes_on_the_results": {"notes": ["By Löwdin's projections in the DFT code, Ir's d orbitals hold 7.98 electrons, and dxy + dx²−y² − (dxz + dyz)/2 − dz² is −0.01, with z along the axis of Vzz. These counts move charge from anions to cations, so they compare only between sites with like neighbours, and to about 0.03 electron. A positive imbalance makes Vzz more positive, but uneven p orbitals, which aren't counted, often outweigh it.", "The gradient at Ir is less sure than the known error says.", "At Zr1, Zr2 and P, a coarser mesh of k-points may change the gradient by up to a quarter, or by 0.04 × 10²¹ V/m² where it is small."]}, "run_times": {"this_property": ["r²SCAN single point with electric field gradients (8 atoms, 2,736 k-points): 33 s on 16 vCPUs (Intel Xeon).", "r²SCAN single point with electric field gradients on a coarser k-mesh as a check (8 atoms, 1,296 k-points): 57 s on 4 vCPUs (Intel Xeon).", "r²SCAN single point (8 atoms, 630 k-points): 10 s on 16 vCPUs (AMD EPYC).", "Together these used 15 vCPU-minutes."]}}